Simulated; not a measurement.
{"formula": "SrV4O9", "space_group": "P4/n", "property": "surface energy and band edges", "of": {"face": "(1 0 0)", "termination": "O, with VO at 0.28 Å beneath it as cut"}, "method": {"name": "r²SCAN+U (U = 1 eV on V) on a slab, with HSE06 for the band edges that are marked so", "program": "dft", "known_error": "Magnets with a gap are untested, and on ten faces of other crystals ionisation energies were on average 0.8 eV too low in r²SCAN and 0.4 eV off in HSE06, and up to 1.7 and 1.1 too low. No slab in those tests had a U."}, "notes": ["The slab was started in the crystal's magnetic order, and no other was tried at the face.", "The band edges are the crystal's own, and leave out the face's states in the gap.", "The moments are sizes, for each element's outermost atoms, however deep those lie. Each is within a sphere whose radius is about 0.4 of its atom's shortest bond, so a change in that bond at the face changes the value by that alone.", "The cut parts a slightly buckled plane of atoms, and a face that ends in the whole plane can have very different values.", "The cut breaks 13.5 V–O (1.95 to 1.97 Å) and 4.5 Sr–O (2.55 Å) bonds per nm², for the two new faces together.", "The slab is bare and stoichiometric. A learned potential (PET-OMat) chose its cut and starting positions, from which r²SCAN+U relaxed it, with its middle held. A reconstruction may have been missed.", "The remaining notes are on the crystal's structure and ground state.", "r²SCAN+U can choose the wrong magnetic order, or give one to a crystal that really has none.", "A U can give moments to a compound with one d electron that really has none, as it does the metal SrVO₃, and VO₂, whose ions really pair."], "caution": "Some of these results are doubtful; see the notes after them.", "values": {"surface_energy_J_per_m2": 0.97, "ionisation_energy_eV": 6.98, "electron_affinity_eV": 4.64, "ionisation_energy_hse06_eV": 8.16, "electron_affinity_hse06_eV": 4.17, "gap_at_face_eV": 1.69, "filled_surface_states_above_valence_top_eV": 0.48, "empty_surface_states_below_conduction_bottom_eV": 0.17, "tensile_surface_stress_averaged_over_directions_N_per_m": 0.3, "outer_atoms_move_out_from_slab_middle_A": {"O": 0.47}, "moment_within_spheres_of_topmost_atoms_μB": {"V": 0.67}, "their_moment_within_spheres_in_the_crystal_μB": {"V": 0.7}}, "structure": {"origin_choice": 2, "cell": {"a": 8.353, "c": 5.32}, "sites": [["Sr", "2c", 0.25, 0.25, 0.3542], ["V", "8g", 0.0374, 0.6588, 0.1208], ["O", "2a", 0.25, 0.75, 0], ["O", "8g", 0.0069, 0.6736, 0.4181], ["O", "8g", 0.042, 0.1426, 0.031]], "relaxed_in": "r²SCAN+U (U = 1 eV on V)", "starting_structure": "a measured one from the Crystallography Open Database", "slab": {"atoms": 84, "thickness_A": 25.1, "surface_cell": {"a": 5.32, "b": 8.35, "gamma": 90.0}}}, "ground_state": {"method": "r²SCAN+U", "program": "dft", "energy_above_hull_meV_per_atom": 17, "magnetic_order": "antiferromagnetic"}, "notes_on_the_results": {"notes": ["Relaxing moves V atoms by up to 1.7 Å, so the values are of a face that has rearranged, and may no longer end as it was cut.", "In HSE06 the crystal and the slab may have their open shells in different states, so its band edges are less sure.", "In the slab's middle, the orbitals that have a U started from the crystal's own filling. Near its faces they went on from a thinner slab's, which had started from that too. The free atoms were slightly shaken. Some or all of the outer V ions ended in another filling than the crystal's. The outer ions' other fillings weren't searched, and one may lie lower."]}, "run_times": {"this_property": ["The learned potential PET-OMat, first guess at the structure, which DFT may not use (28 atoms): 10 s on 4 vCPUs (AMD EPYC).", "The learned potential PET-OMat, screening and relaxations of candidate slabs, 4 runs: from 2.3 min (at most 96 atoms, 1 face) to 10 min (at most 200 atoms, 5 faces) on 16 vCPUs, summing to 21 min.", "r²SCAN+U relaxation in a fixed cell, 8 runs (spin-polarised): from 2.0 min (28 atoms, 36 k-points, 6 steps) to 24 min (84 atoms, 4 k-points, cell with vacuum, 10 steps) on 16 vCPUs (AMD EPYC), summing to 74 min.", "r²SCAN+U relaxation in a fixed cell (140 atoms, 4 k-points, spin-polarised, cell with vacuum, 8 steps): 38 min on 32 vCPUs (AMD EPYC).", "r²SCAN+U single point, 11 runs (spin-polarised): from 13 s (28 atoms, 36 k-points) to 12 min (84 atoms, 9 k-points, cell with vacuum) on 16 vCPUs, summing to 44 min.", "r²SCAN+U single point (140 atoms, 9 k-points, spin-polarised, cell with vacuum): 21 min on 32 vCPUs (AMD EPYC).", "r²SCAN+U single point with band energies, 3 runs (spin-polarised, cell with vacuum): from 13 min (84 atoms, 9 k-points, bands at 20 k-points) to 34 min (140 atoms, 9 k-points, bands at 14 k-points) on 32 vCPUs, summing to 67 min.", "r²SCAN+U single point with band energies (28 atoms, 36 k-points, bands at 1 k-point, spin-polarised): 34 s on 16 vCPUs (Intel Xeon).", "HSE06 single point with band energies (28 atoms, 36 k-points, bands at 2 k-points, spin-polarised): 7.7 min on 16 vCPUs (AMD EPYC).", "HSE06 single point, 2 runs (56 atoms, spin-polarised, cell with vacuum): 62 min (4 k-points) and 85 min (6 k-points) on 16 vCPUs (AMD EPYC).", "HSE06 single point, unfinished (84 atoms, 4 k-points, spin-polarised, cell with vacuum): 5.0 h on 32 vCPUs (AMD EPYC).", "Together these used 305 vCPU-hours.", "These runs were for 3 cuts of its faces together."]}}